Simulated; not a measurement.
{"formula": "AuV2S4", "space_group": "Imm2", "property": "a calculation that gave no result", "of": {"calculation": "the phonons' Boltzmann equation", "settings": {"functional": "r2SCAN", "temperature": 300, "grain": 100}}, "method": {"name": "the phonons' Boltzmann equation, for the crystal as relaxed in r²SCAN", "program": "dft"}, "notes": ["The remaining notes are on the crystal's structure and ground state.", "r²SCAN can choose the wrong magnetic order, or give one to a crystal that really has none."], "caution": "The crystal's structure or ground state is in some doubt; see the notes after the results.", "structure": {"cell": {"a": 3.229, "b": 14.921, "c": 5.631}, "sites": [["Au", "2a", 0, 0, 0], ["V", "4d", 0, 0.2499, 0.3329], ["S", "4d", 0, 0.1535, 1.0008], ["S", "4d", 0, 0.3463, 1.0007]], "relaxed_in": "r²SCAN", "starting_structure": "a calculated one, made by putting other elements into a structure from the Materials Project or the Crystallography Open Database and relaxing it with the learned potential PET-OMat"}, "ground_state": {"method": "r²SCAN", "program": "dft", "energy_above_hull_meV_per_atom": 27, "magnetic_order": "antiferromagnetic"}, "notes_on_the_results": {"notes": ["The conductivity isn't settled, since in 2 of the first 2 pairs of displaced supercells the electrons settled with other magnetic moments than the crystal's at rest.", "The remaining notes are on the crystal's structure and ground state.", "In its magnetic order, a distortion shifts atoms by up to 0.02 Å, which is averaged out in the structure that is given.", "The ground state's band edges weren't searched for again with spin–orbit coupling, so its gap with that may be too wide.", "Calculated moments can open a gap as narrow as this crystal's in one that is really a metal, as r²SCAN's do in TaSe₂, though a real gap may also be wider."]}, "run_times": {"this_calculation": ["Drawing of randomly displaced supercells: 2 s on 4 vCPUs (AMD EPYC).", "r²SCAN single point, 4 runs (spin-polarised): from 3.6 min (140 atoms, 2×2×2 k-mesh) to 5.9 min (84 atoms, 18 k-points) on 16 vCPUs (AMD EPYC), summing to 19 min.", "Together these used 5.2 vCPU-hours."]}}